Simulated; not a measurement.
{"step": "AlH3Br* + MoO2Br* → MoHO2Br* + AlH2Br*", "face": "Mo(110)", "about": "Part of a network of reactions for the thermal atomic layer deposition of Mo on itself. The slab was cut from the crystal at rev-vdW-DF2's lattice (a = 3.149 Å), and is 6.7 Å thick, with its lowest 50% of atoms held. In rev-vdW-DF2's tests of this slab with Cl, CO and an adatom, a finer k-mesh than the energies' moved an energy of adsorption by up to 0.03 eV (1.5%), a wider cell (where the site was the same) by 0.02 eV (0.8%), and more held layers by 0.02 eV (0.9%), where the percentages are of those energies' mean size. ", "method": "Plane-wave PAW DFT in our DFT code. rev-vdW-DF2 made the structures and vibrations, from starts that learned potentials proposed, and r²SCAN+rVV10, optB88-vdW and RPBE are single points on those structures. optB88-vdW is close kin to rev-vdW-DF2, so their agreement shows little, and RPBE has no dispersion, so it binds large fragments too weakly. A star marks what is adsorbed. Each fragment is alone in its cell on a clean face, where a film that grows is crowded and rough. Energies are electronic, with no zero-point energy unless they say so. The slab is Mo64, with its lowest 32 atoms held, in a cell of 1.12 nm² by 25 Å, with a dipole correction. Its k-mesh is 2×2 shifted for structures and 3×3 for energies, which are extrapolated from a Gaussian smearing of 0.2 eV. Each energy had a search for lower electronic states. rev-vdW-DF2's also tested for a magnet, and the other methods have spin only where it found one. Reactants and products are each at their lowest found, and apart, from runs that aren't among those timed here.", "search": "The learned potential PET-MAD began 36 scans and 80 guesses with the bonds half made, and refined the lowest.", "known_errors": ["Against 9 binding energies of H, O and small molecules on Ru, Rh and Ir, derived from measurements, the mean absolute error was 0.33 eV (29% of the mean size) in rev-vdW-DF2, 0.49 (43%) in r²SCAN+rVV10, 0.33 (29%) in optB88-vdW and 0.29 (25%) in RPBE. In rev-vdW-DF2, all of them were too strong. RPBE's error is mostly that of NH₃ and two alkanes, which it binds too weakly or not at all. In rev-vdW-DF2, 7 differences between them of over 0.2 eV (0.61 on average) were 25% off, and 100% had the right sign. So rev-vdW-DF2 missed our pass mark (0.2 eV and 25%, with differences under 50% off and 85% right in sign). Trends between faces are barely tested. No measured case had a halogen, a precursor or a large ligand, or was on Mo or a compound.", "In all 26 whole reactions that were checked against tabulated enthalpies (of metal halides, carbonyls and RuO₄), all four methods put the way from the gaseous precursor to the film too far uphill, by a mean 1.6 to 1.9 eV a molecule (47% to 57% of the mean size). Their spread doesn't show this error, and how it's shared among the steps is unknown.", "A random 162 steps were searched again on PET-MAD alone, about three times as hard and from another seed. In rev-vdW-DF2 its top was over 0.1 eV lower (about 14% of a typical barrier) in 24, and that much higher in 11. Only 10 of the lower ones were converged saddles that lead to the products, and those were at most 0.5 eV lower.", "As a test of the program alone, VASP made r²SCAN+rVV10 single points on the same structures for 1099 steps of smaller fragments without spin. Its barriers differed from our DFT code's by a mean 0.004 eV (0.6% of their mean size), and by at most 0.03."], "outcome": "Its barrier is unknown, which doesn't show that the step is slow. The search with the potential found no path from these reactants to these products.", "reaction_energy_eV": {"rev-vdW-DF2": 0.02, "r²SCAN+rVV10": 0.05, "optB88-vdW": 0.02, "RPBE": -0.21, "range": "0.26 eV, of values near zero (0.03 eV without RPBE)", "signs": "differ, but only by RPBE's"}, "doubts": ["Some of these results are doubtful; see the notes after them."], "notes_on_the_results": {"doubts": ["AlH3Br* is 0.43 eV higher in rev-vdW-DF2 in the lowest pose found with no bond past the usual limit."]}, "run_times": ["a search for a fragment's poses with the learned potential PET-MAD (69 atoms): 158 s on 16 vCPUs (Intel Xeon).", "a search for a step's saddles with the learned potential PET-MAD (73 atoms): 1,977 s on 16 vCPUs (Intel Xeon)."]}